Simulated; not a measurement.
{"formula": "K3B6O10Cl", "space_group": "R3m", "property": "the band gap as a Kohn–Sham gap plus an explicit derivative discontinuity", "method": {"name": "the GLLB-SC potential, starting from the crystal as relaxed in r²SCAN", "program": "GPAW 26.7.0", "in_general": "Kuisma and colleagues' potential (2010) models exact exchange, and jumps when an electron is added. It runs self-consistently on the ground state's structure, in any antiferromagnetic order, without spin–orbit coupling. Against measured gaps (Tran and Blaha's list, 2017), at measured cells, ours err by 0.35 eV without bias for 29 common s–p semiconductors. They average 0.8 eV too high for 19 wide-gap insulators, and 0.9 too low for four copper(I) compounds. GPAW gives the levels and the discontinuity, and our own scripts find the band edges. Any check in JDFTx uses pseudopotentials from an atomic solver of our own, since it can't read GPAW's files."}, "structure": {"cell": {"a": 10.073, "c": 8.86}, "sites": [["K", "9b", 0.1538, 0.8462, 0], ["B", "9b", 0.1506, 0.8494, 0.5538], ["B", "9b", 0.246, 0.754, 0.3354], ["O", "3a", 0, 0, 0.6601], ["O", "9b", 0.2228, 0.7772, 0.4925], ["O", "18c", 0.0994, 0.4319, 0.257], ["Cl", "3a", 0, 0, 0.2098]], "relaxed_in": "r²SCAN", "starting_structure": "a measured one from the Crystallography Open Database"}, "values": {"band_gap_in_GLLB-SC_in_eV": null, "excess_of_the_least_direct_gap_over_the_band_gap_in_GLLB-SC_in_eV": null}, "notes_on_the_results": {"notes": ["Band gap in GLLB-SC, by GPAW, on the structure that r²SCAN gave: not settled, since the electrons did not reach self-consistency."]}, "run_times": {"this_calculation": ["GPAW, GLLB-SC ground state and band-edge search, with its SCF unconverged (20 atoms, 54 k-points): 11 min on 16 vCPUs (AMD EPYC)."]}}